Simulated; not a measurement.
{"formula": "Ge4Te3Se", "space_group": "R3m", "property": "surface energy and band edges", "of": {"face": "(0 1 -1 2)", "terminations": ["Te, with half a plane of Ge at 0.27 Å and 2 Te at 2.16 Å beneath it as cut", "half a plane of Ge, with Se at 0.30 Å beneath it as cut"]}, "method": {"name": "r²SCAN+rVV10 on a slab", "program": "dft"}, "notes": ["The cut isn't flat, but goes round some atoms.", "The cut breaks 12.2 Ge–Te (2.84 to 3.19 Å) bonds per nm², for the two new faces together.", "The slab's two sides differ, so its energy and stress are their means, and any pair of numbers is in the order of the terminations.", "The slab is bare and stoichiometric. A learned potential (PET-OMat) chose its cut.", "The values leave out spin–orbit coupling.", "The remaining notes are on the crystal's structure and ground state.", "The ground state's two gaps alone don't show whether spin–orbit coupling has inverted the bands."], "caution": "Some of these results are doubtful; see the notes after them.", "structure": {"cell": {"a": 8.236, "c": 10.785}, "sites": [["Ge", "3a", 0, 0, 0], ["Ge", "9b", 0.1575, 0.8425, 0.3335], ["Te", "9b", 0.1664, 0.8336, 0.802], ["Se", "3a", 0, 0, 0.4559]], "relaxed_in": "r²SCAN+rVV10", "starting_structure": "an ordered model of a disordered alloy, made by putting other elements into a structure from the Materials Project or the Crystallography Open Database and relaxing it with the learned potential PET-OMat", "slab": {"atoms": 40, "thickness_A": 21.5, "surface_cell": {"a": 5.96, "b": 8.24, "gamma": 90.0}}}, "values": {"mean_surface_energy_J_per_m2": null, "ionisation_energy_eV": null, "electron_affinity_eV": null}, "ground_state": {"method": "r²SCAN+rVV10", "program": "dft", "energy_above_hull_meV_per_atom": 47, "magnetic_order": "none"}, "notes_on_the_results": {"notes": ["As cut, the slab seems to have an electric field inside, from a polar cut or from charge that passes between its sides, and it wasn't relaxed. Another termination of this face needn't have one. Such a field tilts a slab's levels, and makes its energy depend on its thickness. So its figures are unreliable, and none is given as a value.", "The remaining notes are on the crystal's structure and ground state.", "In r²SCAN+rVV10, a gap as narrow as this crystal's is often half the real one, or less."], "on_the_method": {"known_error": "None applies, since it gives no value."}}, "run_times": {"this_property": ["The learned potential PET-OMat, first guess at the structure, which DFT may not use (8 atoms): 7 s on 4 vCPUs (Intel Xeon).", "The learned potential PET-OMat, screening and relaxations of candidate slabs, 5 runs (at most 128 atoms): from 37 s (1 face) to 2.8 min (12 faces) on 16 vCPUs, summing to 6.0 min.", "r²SCAN+rVV10 single point, 26 runs: from 9 s (16 atoms, 96 k-points) to 7.2 min (112 atoms, 24 k-points, cell with vacuum) on 16 vCPUs (AMD EPYC), summing to 34 min.", "r²SCAN+rVV10 single point, 5 runs: from 18 s (8 atoms, 150 k-points) to 31 s (24 atoms, 6 k-points, cell with vacuum) on 4 vCPUs (AMD EPYC), summing to 1.9 min.", "r²SCAN+rVV10 relaxation in a fixed cell, 4 runs (cell with vacuum): from 41 s (24 atoms, 12 k-points, 6 steps) to 5.4 min (112 atoms, 6 k-points, 6 steps) on 16 vCPUs (AMD EPYC), summing to 10 min.", "r²SCAN+rVV10 single point with band energies, 2 runs (cell with vacuum): 1.9 min (40 atoms, 20 k-points, bands at 29 k-points) and 7.0 min (112 atoms, 6 k-points, bands at 14 k-points) on 16 vCPUs (AMD EPYC).", "r²SCAN+rVV10 single point with band energies, 2 runs (8 atoms, bands at 1 k-point): 8 s (108 k-points) and 9 s (80 k-points) on 4 vCPUs (AMD EPYC).", "HSE06 single point with band energies (8 atoms, 80 k-points, bands at 4 k-points): 32 s on 16 vCPUs (AMD EPYC).", "HSE06 single point (24 atoms, 6 k-points, cell with vacuum): 9.0 min on 16 vCPUs (AMD EPYC).", "HSE06 single point (80 atoms, 2 k-points, cell with vacuum): 37 min on 32 vCPUs (Intel Xeon).", "Together these used 38 vCPU-hours.", "These runs were for 8 cuts of its faces together."]}}